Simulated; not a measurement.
{"formula": "Ni5O8", "space_group": "R-3m", "property": "refractive index and optical absorption", "method": {"name": "r²SCAN+U by independent particles, moved to HSE06's gap, without excitons, local fields, phonons or spin–orbit coupling", "program": "dft", "known_error": "We have no test on magnets, and in our tests on 54 other crystals with direct gaps over 1.2 eV, it missed the refractive index measured below the gap by 3% on average."}, "notes": ["In a magnet one shift for all transitions is crude, and those within an ion's own shell, which colour many such crystals, are missing.", "The onsets share the error of HSE06's gap. In our tests on 44 magnetic insulators of 3d metals, HSE06 missed the measured gap, mostly an edge of absorption, by 0.7 eV on average, and was usually too wide.", "Coordinates of k are in the reciprocal axes of the conventional cell.", "The remaining notes are on the crystal's structure and ground state.", "In our tests on oxides of divalent Mn or Ni, the gap in r²SCAN with a U was mostly too narrow, by up to 1.8 eV.", "r²SCAN+U can choose the wrong magnetic order, or give one to a crystal that really has none."], "structure": {"cell": {"a": 5.65, "c": 14.461}, "sites": [["Ni", "3a", 0, 0, 0], ["Ni", "3b", 0, 0, 0.5], ["Ni", "9d", 0.5, 0, 0.5], ["O", "6c", 0, 0, 0.2322], ["O", "18h", 0.1537, 0.8463, 0.0973]], "relaxed_in": "r²SCAN+U (U = 2.4 eV on Ni)", "starting_structure": "a calculated one, made by putting other elements into a structure from the Materials Project or the Crystallography Open Database and relaxing it with the learned potential PET-OMat"}, "values": {"refractive_index_at_long_wavelengths": 2.72, "electronic_permittivity": 7.39, "refractive_index_at_589_nm": 3.14, "refractive_index_at_589_nm_by_polarisation": {"across c": 3.31, "along c": 2.77}, "birefringence_at_long_wavelengths": 0.392, "birefringence_at_589_nm": 0.542, "abbe_number": null, "onset_of_direct_absorption_at_1_per_μm_eV": 2.3, "onset_above_band_gap_eV": 0.27, "onset_of_direct_absorption_at_10_per_μm_eV": 2.74, "direct_absorption_at_589_nm_per_μm": 0, "efficiency_of_an_ideal_solar_cell_0.5_μm_thick_by_direct_absorption_percent": 14.3}, "ground_state": {"method": "r²SCAN+U", "program": "dft", "energy_above_hull_meV_per_atom": 59, "magnetic_order": "ferrimagnetic"}, "notes_on_the_results": {"notes": ["Every transition is moved up by 0.90 eV, which makes the least direct gap 2.26 eV, as in HSE06. The band gap in HSE06 is 2.04 eV, and without a phonon or the flip of a spin nothing is absorbed between the two.", "The transition across r²SCAN+U's least direct gap, at the zone-boundary point k = (0, 0.5, 1), is forbidden or nearly so: its Kane energy 2|p|²/m is under 0.01 eV. The first transition at that point whose mean Kane energy is 1 eV or more lies 0.70 eV higher.", "The polarisations' onsets lie close together: their spread, from where one reaches 1 per μm to where all do, is 0.01 eV.", "Up to 9 eV, the mean ε₂, smoothed, has peaks of 14 at 3.9 eV and 2.6 at 8.3 eV.", "The mean index rises by 0.4705 from 656 to 486 nm, for an Abbe number of 4.6, which doesn't count, since the crystal absorbs at or near those wavelengths.", "Sunlight (AM1.5G) offers 13.8 mA/cm² above the band gap of 2.04 eV, of which a film 500 nm thick on a mirror, with no reflection at its front, absorbs 9.0 by direct transitions. With only the radiative loss of a perfect absorber with that gap, a film's efficiency would be 14.3%.", "The remaining notes are on the crystal's structure and ground state.", "Its opposed Ni moments are equal, as in an antiferromagnet, and it counts as ferrimagnetic only because no symmetry relates their sites."]}, "run_times": {"this_property": ["HSE06 single point with band energies (13 atoms, 4×4×4 k-mesh, bands at 1 k-point, spin-polarised): 23 s on 16 vCPUs (Intel Xeon 6975P-C).", "r²SCAN+U single point with independent-particle optics, 2 runs (13 atoms, 7×7×7 k-mesh, spin-polarised): 65 s (1 k-point for the optics, 42 empty bands) and 17 min (58 empty bands) on 4 vCPUs (AMD EPYC).", "Together these used 78 vCPU-minutes."]}}